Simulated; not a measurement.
{"formula": "Ru6Cu3Sb8", "space_group": "P-3m1", "property": "Mössbauer parameters", "of": {"nucleus": "121Sb"}, "method": {"name": "r²SCAN", "program": "dft", "known_error": "In our tests its isomer shifts missed 16 measured ones by 0.5 mm/s on average, and its quadrupole couplings missed 83 measured ones of various elements, three of them Sb's, by 10% in the median."}, "notes": ["The parameters are for atoms at rest. Velocities are for the γ ray of 37.13 keV. The coupling is eQVzz, for the ground level's tabulated quadrupole moment Q of −543 mb (Stone, IAEA, INDC(NDS)-0833, 2021). A site's number counts its element's sites in the structure's order.", "The hyperfine field rests on the calculated magnetic order, leaves out its orbital and dipolar parts, and isn't given as a value. At Sb in Pd₂MnSb it was 15% too large (Phys. Rev. C 13, OSTI 7362589).", "The isomer shift is against InSb, from the density at the nucleus by a straight line that is fitted to the measured shifts of 16 sites. In our tests that line put InSb itself at +0.47 mm/s, and not at zero. How well it ranks similar crystals hasn't been tested.", "Spin–orbit coupling is left out, which can move the gradients at and beside Sb. In our tests it moved some heavy elements' by next to nothing, and Bi's in Bi₂Se₃ by over half.", "The gradients are those of the magnetic state, whose order, uneven filling of the orbitals or slight distortion can give a site a gradient or an asymmetry that the structure's symmetry forbids."], "caution": "The crystal's structure or ground state is in some doubt; see the notes after the results.", "structure": {"cell": {"a": 8.238, "c": 5.406}, "sites": [["Ru", "1a", 0, 0, 0], ["Ru", "2d", "1/3", "2/3", 0.1951], ["Ru", "3f", 0.5, 0, 0.5], ["Cu", "3e", 0.5, 0, 0], ["Sb", "2d", "1/3", "2/3", 0.7233], ["Sb", "6i", 0.154, 0.846, 0.2746]], "relaxed_in": "r²SCAN", "starting_structure": "a calculated one from the Open Quantum Materials Database"}, "values": {"sites": {"Sb1": {"isomer_shift_mm_per_s": 1.37, "quadrupole_coupling_mm_per_s": 3.43, "Vzz_1e21_V_per_m2": -7.82, "asymmetry": 0, "Vzz_axis": "along c (towards a neighbouring Ru)", "contact_hyperfine_field_T": null}, "Sb2": {"isomer_shift_mm_per_s": 0.49, "quadrupole_coupling_mm_per_s": 10.21, "Vzz_1e21_V_per_m2": -23.3, "asymmetry": 0.27, "Vzz_axis": "at 25° to its shortest bond (to Ru)", "contact_hyperfine_field_T": null}}, "mean_isomer_shift_mm_per_s": 0.71}, "ground_state": {"method": "r²SCAN", "program": "dft", "energy_above_hull_meV_per_atom": 31, "magnetic_order": "ferromagnetic", "kind_of_order_is_decided_in_this_method": false}, "notes_on_the_results": {"notes": ["At Sb1 the calculation gives a contact hyperfine field of +3.2 T, counted as positive along the crystal's net spin moment.", "At Sb2 the calculation gives a contact hyperfine field of +2.4 T, counted as positive along the crystal's net spin moment.", "By Löwdin's projections, Sb1's valence shell holds 1.58 s and 3.26 p electrons, of which the p orbital along the axis of Vzz holds 1.09 electrons, and the two across it 1.09 each on average; Sb2's valence shell holds 1.63 s and 3.30 p electrons, of which the p orbital along the axis of Vzz holds 1.19 electrons, and the two across it 1.05 each on average. These counts move charge from anions to cations, so they compare only between sites with like neighbours, and to about 0.03 electron. In our tests an imbalance of under 0.2 electron followed the gradient poorly. In a few test crystals an s electron was worth about −19 mm/s of shift, and a p electron +1.", "The remaining notes are on the crystal's structure and ground state.", "The magnetic order is undecided, since the lowest states are too close to rank with confidence. DFT often gives a metal weak moments that the real one lacks, so this one's may not be real."]}, "run_times": {"this_property": ["r²SCAN single point with electric field gradients, 2 runs (17 atoms, spin-polarised): 95 s (768 k-points) and 1.8 min (288 k-points) on 16 vCPUs.", "r²SCAN single point (17 atoms, 288 k-points, spin-polarised): 2.5 min on 16 vCPUs (Intel Xeon).", "Together these used 94 vCPU-minutes."]}}